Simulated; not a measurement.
{"formula": "Y2MgMnC", "space_group": "P4/mmm", "property": "magnetic moments under pressure", "method": {"name": "r²SCAN, from cells of slightly less and more volume with the shape and atoms relaxed, at 0 K", "program": "dft", "known_error": "In our tests of r²SCAN on three strongly magnetic metals, the net moment's fall with pressure was within 12% of the measured one in two of them, but three times too small in YFe₂, and in 29 crystals whose d ln m/d ln V was 1 or more, another meta-GGA found no magnetic order in half, and typically differed by a factor of two in the rest."}, "notes": ["The remaining notes are on the crystal's structure and ground state.", "r²SCAN can give a metal moments that are too large, or that the real one lacks, and can choose the wrong order."], "structure": {"cell": {"a": 5.06, "c": 3.968}, "sites": [["Y", "2e", 0, 0.5, 0.5], ["Mg", "1a", 0, 0, 0], ["Mn", "1c", 0.5, 0.5, 0], ["C", "1d", 0.5, 0.5, 0.5]], "relaxed_in": "r²SCAN", "starting_structure": "a calculated one from the Alexandria database"}, "values": {"log_moment_slope_with_log_volume": 0.83, "hydrostatic_bulk_modulus_GPa": 75.9}, "ground_state": {"method": "r²SCAN", "program": "dft", "energy_above_hull_meV_per_atom": 5, "magnetic_order": "antiferromagnetic"}, "notes_on_the_results": {"notes": ["With 2% less and more volume (steps of 0.02 in ln V), and the shape and atoms relaxed, in the same magnetic order, the pressure changes by +1.57 and −1.46 GPa, which is a bulk modulus of 75.9 GPa. Each 1% of volume changes a by 0.33% and c by 0.34%.", "The integral of the spin density's size, which is 0.87 μB per atom, changes by −1.70% when squeezed and by +1.62% when stretched, so d ln m/d ln V is 0.83."]}, "run_times": {"this_property": ["r²SCAN relaxation in a fixed cell, 5 runs (10 atoms, 8×8×8 k-mesh, spin-polarised, 1 step): 12 to 18 s each on 16 vCPUs, summing to 77 s."]}}